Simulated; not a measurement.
{"formula": "Ag3RhF6", "space_group": "C2/m", "property": "band gap under pressure", "method": {"name": "r²SCAN, from cells of slightly less and more volume with the shape and atoms relaxed, at 0 K", "program": "dft", "known_error": "In our tests of r²SCAN on nine mostly stiff crystals without moments, the gap's dE/d ln V was on average 1.0 eV from the measured one and its dE/dP 7 meV per GPa, though a soft crystal's error per GPa can be many times that."}, "notes": ["The remaining notes are on the crystal's structure and ground state.", "r²SCAN puts Cu's and Ag's filled d levels too high, so such a compound's gap is typically 1 to 2 eV too narrow, and can close."], "structure": {"cell": {"a": 9.746, "b": 5.559, "c": 6.318, "beta": 126.3}, "sites": [["Ag", "2a", 0, 0, 0], ["Ag", "4i", 0.3005, 0, 0.8139], ["Rh", "2d", 0, 0.5, 0.5], ["F", "4i", 0.2717, 0, 0.4261], ["F", "8j", 0.0796, 0.2585, 0.7804]], "relaxed_in": "r²SCAN", "starting_structure": "a calculated one from the Alexandria database"}, "values": {"gap_slope_with_pressure_meV_per_GPa": -32.0, "gap_slope_with_log_volume_eV": 1.67, "least_direct_gap_slope_with_log_volume_eV": 1.67, "hydrostatic_bulk_modulus_GPa": 52.0}, "ground_state": {"method": "r²SCAN", "program": "dft", "energy_above_hull_meV_per_atom": 0, "band_gap_eV": 1.17, "magnetic_order": "none"}, "notes_on_the_results": {"notes": ["With 2% less and more volume (steps of 0.02 in ln V), and the shape and atoms relaxed, the pressure changes by +1.15 and −0.93 GPa, which is a bulk modulus of 52.0 GPa. Each 1% of volume changes a by 0.51%, b by 0.58% and c by −0.19%, and the angles too.", "The r²SCAN gap changes by −31 meV when squeezed and by +35 meV when stretched, so dE/d ln V is 1.67 eV and dE/dP is −32.0 meV per GPa.", "The gap stays direct, so the least direct gap has nearly the same slope."]}, "run_times": {"this_property": ["r²SCAN relaxation in a fixed cell, 9 runs (10 atoms, 294 k-points): from 9 s (1 step) to 18 s (3 steps) on 16 vCPUs (AMD EPYC), summing to 2.1 min.", "r²SCAN single point with band energies, 3 runs (10 atoms): from 14 s (4×4×4 k-mesh, bands at 72 k-points) to 16 s (4×4×4 k-mesh, bands at 73 k-points) on 4 vCPUs (AMD EPYC), summing to 45 s.", "Together these used 36 vCPU-minutes."]}}